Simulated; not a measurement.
{"step": "Ti(N(CH3)2)2Cl2* → Ti(N(CH3)2)Cl2* + N(CH3)2*", "face": "γ-TiAl(110)", "about": "Part of a network of reactions for the thermal atomic layer deposition of TiAl on itself. The slab was cut from the crystal at rev-vdW-DF2's lattice (a = 2.808, c = 4.064 Å), and is 8.4 Å thick, with its lowest 57% of atoms held and Al outermost. Its indices are those of the usual four-atom cell, whose a is √2 times that one. In rev-vdW-DF2 it had the lowest surface energy, by only 1 to 3%, of 8 endings of 5 low-index faces that aren't polar, each in its smallest cell, at chemical potentials midway between those of the film's equilibria with its two neighbouring solids. In rev-vdW-DF2's tests of this slab with Cl, CO and an adatom, a finer k-mesh than the energies' moved an energy of adsorption by up to 0.02 eV (1.3%), a wider cell (where the site was the same) by 0.02 eV (1.4%), and more held layers by 0.09 eV (6.0%), where the percentages are of those energies' mean size. The film is taken to be this form of the crystal, though it may grow in another, or be amorphous. The clean slab has no moment in rev-vdW-DF2, but r²SCAN+rVV10 has a magnetic state that is 5 meV an atom lower, which isn't used.", "method": "Plane-wave PAW DFT in our DFT code. rev-vdW-DF2 made the structures and vibrations, from starts that learned potentials proposed, and r²SCAN+rVV10, optB88-vdW and RPBE are single points on those structures. optB88-vdW is close kin to rev-vdW-DF2, so their agreement shows little, and RPBE has no dispersion, so it binds large fragments too weakly. A star marks what is adsorbed. Each fragment is alone in its cell on a clean face, where a film that grows is crowded and rough. Energies are electronic, with no zero-point energy unless they say so. The slab is Al48Ti36, with its lowest 48 atoms held, in a cell of 1.37 nm² by 25 Å, with a dipole correction. Its k-mesh is 2×2 shifted for structures and 3×3 for energies, which are extrapolated from a Gaussian smearing of 0.2 eV. Each energy had a search for lower electronic states. rev-vdW-DF2's also tested for a magnet, and the other methods have spin only where it found one. Wavenumbers are with the slab held still, so by the reduced mass the stretch of a bond to one of its atoms is too low, by up to about half where that atom is much the lighter. Reactants and products are each at their lowest found, and apart, from runs that aren't among those timed here. For a metal complex that any cycle doses, a whole silane, H2, O2, O3 and N2O, that is only among the forms in which it lands from the gas. Free molecules and solids were relaxed in rev-vdW-DF2 too, in cells and meshes of their own, and each method has one cutoff for them and the slab. Atoms count as bonded within 1.22 times the sum of their covalent radii plus 0.1 Å, and hollows of different stacking aren't told apart.", "search": "The learned potential PET-MAD began 18 scans and 40 guesses with the bonds half made, and refined the lowest, which it also tried at 24 other places. Another learned potential climbed from 32 copies of the lowest tops. DFT tried 2 of the lowest paths, and a lower one may exist. Moves between sites and conformers are taken to be faster than the step. One calculator jumped between all these structures, which is the likely cause of any warning on its trajectory's energy.", "known_errors": ["Against 15 barriers of small molecules on Ru, Rh, Ir and NiAl, derived from measurements (three are those of functionals that match molecular beams, one of them RPBE), the mean absolute error was 0.41 eV (46% of the mean size) in rev-vdW-DF2, 0.50 (55%) in r²SCAN+rVV10, 0.35 (39%) in optB88-vdW and 0.16 (18%) in RPBE. On average rev-vdW-DF2 put the 7 from the gas 0.56 eV (77%) too low, the 5 splittings on the surface 0.29 eV (31%) too low and the 3 recombinations 0.28 eV (22%) too high. In rev-vdW-DF2, 29 differences between them of over 0.2 eV (0.87 on average) were 58% off, and 86% had the right sign. So rev-vdW-DF2 missed our pass mark (0.2 eV and 25%, with differences under 50% off and 85% right in sign). RPBE met it. Trends between faces are barely tested. No measured case had a halogen, a precursor or a large ligand, or was on Mo or a silicide.", "In all 26 whole reactions that were checked against tabulated enthalpies (of metal halides, carbonyls and RuO₄), all four methods put the way from the gaseous precursor to the film too far uphill, by a mean 1.6 to 1.9 eV a molecule (47% to 57% of the mean size). Their spread doesn't show this error, and how it's shared among the steps is unknown.", "A random 162 steps were searched again on PET-MAD alone, about three times as hard and from another seed. In rev-vdW-DF2 its top was over 0.1 eV lower (about 14% of a typical barrier) in 24, and that much higher in 11. Only 10 of the lower ones were converged saddles that lead to the products, and those were at most 0.5 eV lower.", "As a test of the program alone, VASP made r²SCAN+rVV10 single points on the same structures for 1099 steps of smaller fragments without spin. Its barriers differed from our DFT code's by a mean 0.004 eV (0.6% of their mean size), and by at most 0.03."], "outcome": "The top is a saddle that was converged on DFT's forces, with a negative curvature along its mode. DFT relaxations from its two sides gave the structures before and after it. Those could stop at 0.05 eV/Å, so either may be a shelf and no true minimum.", "top_above_the_reactants_eV": {"rev-vdW-DF2": 0.67, "r²SCAN+rVV10": 0.75, "optB88-vdW": 0.68, "RPBE": 0.57, "range": "0.18 eV, 27% of their mean size (0.08 eV without RPBE)"}, "top_above_the_free_molecule_eV": {"rev-vdW-DF2": -1.66, "r²SCAN+rVV10": -1.75, "optB88-vdW": -1.73, "RPBE": 0.13, "range": "1.88 eV, 143% of their mean size (0.09 eV without RPBE)", "signs": "differ, but only by RPBE's"}, "reaction_energy_eV": {"rev-vdW-DF2": 0.03, "r²SCAN+rVV10": 0.08, "optB88-vdW": 0.05, "RPBE": -0.2, "range": "0.28 eV, of values near zero (0.05 eV without RPBE)", "signs": "differ, but only by RPBE's"}, "rates": {"about": "By transition-state theory, at kT/h over the highest in free energy of the top and the two sides, with no tunnelling, diffusion or count of equivalent paths. Where two fragments meet, a constant is per site, and is to be multiplied by both coverages. The adsorbate's atoms vibrate harmonically on a rigid slab, with imaginary modes and those under 50 cm⁻¹ raised to that, which understates the entropy of what is loosely bound.", "°C": [200, 300, 400], "forward": {"rev-vdW-DF2_zero_point_change_to_the_top_eV": -0.06, "rev-vdW-DF2_prefactor_over_the_top_at_300_°C_per_s": "3.2e+13", "log10_rate_constant_per_s": {"rev-vdW-DF2": [7.0, 8.2, 9.0], "r²SCAN+rVV10": [6.1, 7.4, 8.4], "optB88-vdW": [6.9, 8.1, 8.9], "RPBE": [8.0, 9.1, 9.8], "range": [1.9, 1.7, 1.4], "range_without_RPBE": [0.9, 0.8, 0.6]}}, "backward": {"rev-vdW-DF2_zero_point_change_to_the_top_eV": -0.01, "rev-vdW-DF2_prefactor_over_the_top_at_300_°C_per_s": "1.1e+12", "log10_rate_constant_per_s": {"rev-vdW-DF2": [5.4, 6.5, 7.3], "r²SCAN+rVV10": [5.1, 6.3, 7.1], "optB88-vdW": [5.5, 6.6, 7.4], "RPBE": [4.0, 5.4, 6.4], "range": [1.5, 1.2, 1.0], "range_without_RPBE": [0.4, 0.3, 0.3]}}, "from_the_gas": {"about": "Of an ideal gas that is trapped at every collision, and then either leaves or takes this step, on 15 sites a nm².", "collisions_per_site_and_s_at_10_Pa": [5600.0, 5100.0, 4700.0], "log10_chance_per_collision": {"rev-vdW-DF2": [0.0, 0.0, 0.0], "r²SCAN+rVV10": [0.0, 0.0, 0.0], "optB88-vdW": [0.0, 0.0, 0.0], "RPBE": [-10.1, -9.7, -9.4], "range": [10.1, 9.7, 9.4], "range_without_RPBE": [0.0, 0.0, 0.0]}}}, "in_rev-vdW-DF2": {"apart": {"Ti(N(CH3)2)2Cl2*": "Ti to 4 Al and 1 Ti; N to 1 Al (×2); Cl to 1 Al (×2)", "Ti(N(CH3)2)Cl2*": "Ti to 4 Al and 1 Ti; N to 1 Al; Cl to 1 Al", "N(CH3)2*": "N to 2 Al"}, "along_the_path": {"before": {"eV_against_the_top_on_the_structures_mesh": -0.66, "parting_Ti1–N6_Å": 2.29, "bonded": "Ti to 4 Al and 1 Ti; N to 1 Al (×2); Cl to 1 Al (×2)"}, "top": {"eV_against_the_top_on_the_structures_mesh": 0.0, "parting_Ti1–N6_Å": 3.49, "bonded": "Ti to 4 Al and 1 Ti; N to 1 Al (×2); Cl to 1 Al (×2)"}, "after": {"eV_against_the_top_on_the_structures_mesh": -0.38, "parting_Ti1–N6_Å": 3.97, "bonded": "Ti to 4 Al and 1 Ti; N to 2 Al; N to 1 Al; Cl to 1 Al (×2)"}}, "at_the_top": {"bonds_to_the_slab_Å": {"Ti1–Ti(s)": [2.73], "Ti1–Al(s)": [2.76, 2.89, 2.98, 3.06], "N6–Al(s)": [1.91], "N15–Al(s)": [1.99], "Cl20–Al(s)": [2.56], "Cl21–Al(s)": [2.52]}, "own_bonds_Å": {"C2–N6": 1.46, "N6–C7": 1.46, "Ti1–N15": 2.12, "C11–N15": 1.48, "N15–C16": 1.48, "Ti1–Cl20": 2.33, "Ti1–Cl21": 2.37}, "bader_charge_e": -1.78, "bader_charges_e": {"Ti1": 1.19, "C2": 0.31, "N6": -1.38, "C7": 0.31, "C11": 0.28, "N15": -1.35, "C16": 0.3, "Cl20": -0.72, "Cl21": -0.74}, "work_function_eV": {"clean": 4.29, "with_it": 3.95}, "d_band_centre_of_the_bonded_atoms_when_clean_eV": 1.13, "largest_move_of_a_slab_atom_Å": 0.19, "wavenumbers_cm-1": "102i 64 76 80 92 103 110 128 154 162 175 186 195 205 211 242 255 264 267 288 298 309 349 356 393 488 491 888 915 1017 1028 1062 1069 1089 1104 1115 1118 1202 1212 1380 1384 1404 1410 1412 1416 1424 1430 1433 1435 1448 1455 2850 2851 2868 2894 2896 2913 2931 2951 2985 3002 3009 3020", "structure_Å": "Ti1 0.00 0.00 1.56; C2 3.67 -2.09 2.60; H3 4.29 -2.99 2.81; H4 4.29 -1.36 2.06; H5 3.38 -1.65 3.57; N6 2.48 -2.44 1.83; C7 1.63 -3.31 2.64; H8 2.19 -4.21 2.96; H9 1.30 -2.80 3.57; H10 0.74 -3.63 2.09; C11 -0.98 2.61 2.67; H12 -1.75 3.41 2.68; H13 -0.65 2.45 3.72; H14 -0.12 2.98 2.09; N15 -1.53 1.37 2.10; C16 -2.70 0.98 2.91; H17 -3.41 1.83 2.97; H18 -3.23 0.13 2.44; H19 -2.41 0.69 3.93; Cl20 -1.22 -1.75 2.51; Cl21 1.90 0.98 2.59; Ti(s) 0.15 -0.10 -1.16; Al(s) -1.92 -1.54 0.05; Al(s) 2.22 -1.56 0.15; Al(s) -1.93 1.37 0.15; Al(s) 2.28 1.26 0.12"}}, "run_times": ["a search for a fragment's poses with the learned potential PET-MAD (105 atoms): 1,780 s on 16 vCPUs (AMD EPYC).", "a search for a step's saddles with the learned potential PET-MAD (105 atoms): 1,184 s on 16 vCPUs (AMD EPYC).", "rev-vdW-DF2 search for a saddle and its ends in our DFT code, with the learned potential PET-MAD choosing the steps (105 atoms): 1,443 s on 16 vCPUs (Intel Xeon).", "rev-vdW-DF2 relaxation of a slab in our DFT code (84 atoms): 24 s on 16 vCPUs (AMD EPYC).", "rev-vdW-DF2 single point on a slab in our DFT code, with a search for lower electronic states, 3 runs (84 to 105 atoms): 22 to 777 s each on 16 vCPUs (AMD EPYC, Intel Xeon).", "r²SCAN+rVV10 single point on a slab in our DFT code, with a search for lower electronic states, 2 runs (84 to 105 atoms): 85 to 158 s each on 16 vCPUs (AMD EPYC).", "optB88-vdW single point on a slab in our DFT code, with a search for lower electronic states, 2 runs (84 to 105 atoms): 35 to 48 s each on 16 vCPUs (AMD EPYC).", "RPBE single point on a slab in our DFT code, with a search for lower electronic states, 2 runs (84 to 105 atoms): 26 to 35 s each on 16 vCPUs (AMD EPYC).", "searches for saddles and their ends with a learned potential, and not DFT (105 atoms): 41 s on one shared H100.", "rev-vdW-DF2 force constants of an adsorbate by finite differences in our DFT code, 4 runs (105 atoms): 489 to 688 s each on 16 vCPUs (AMD EPYC)."]}